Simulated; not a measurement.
{"formula": "BaLaCuO2(BO3)", "space_group": "P4bm", "property": "surface energy and band edges", "of": {"face": "(2 0 1)", "terminations": ["O, with La at 0.32 Å beneath it as cut", "Cu, with BaO at 0.71 Å beneath it as cut"]}, "method": {"name": "r²SCAN on a slab", "program": "dft"}, "notes": ["The slab's two sides differ, so its energy and stress are their means, and any pair of numbers is in the order of the terminations.", "The slab is bare and stoichiometric. A learned potential (PET-OMat) chose its cut and starting positions, from which r²SCAN relaxed it, with its middle held.", "The remaining notes are on the crystal's structure and ground state.", "r²SCAN can choose the wrong magnetic order, or give one to a crystal that really has none."], "caution": "Some of these results are doubtful; see the notes after them.", "values": {"mean_surface_energy_J_per_m2": null, "ionisation_energy_eV": null, "electron_affinity_eV": null}, "structure": {"cell": {"a": 5.564, "c": 7.543}, "sites": [["Ba", "2a", 0, 0, 0], ["La", "2a", 0, 0, 0.4951], ["Cu", "2b", 0.5, 0, 0.2656], ["B", "2b", 0.5, 0, 0.7666], ["O", "2b", 0.5, 0, 0.9502], ["O", "4c", 0.1541, 0.6541, 0.6791], ["O", "4c", 0.2519, 0.7519, 0.284]], "relaxed_in": "r²SCAN", "starting_structure": "a measured one from the Crystallography Open Database", "slab": {"atoms": 108, "thickness_A": 15.7, "surface_cell": {"a": 5.56, "b": 16.08, "gamma": 90.0}}}, "ground_state": {"method": "r²SCAN", "program": "dft", "energy_above_hull_meV_per_atom": 0, "magnetic_order": "antiferromagnetic"}, "notes_on_the_results": {"notes": ["The slab, or the cell that it's set against, may not have kept the crystal's state of spins and orbitals, since the slab has under a quarter of that cell's gap. So its figures are unreliable, and none is given as a value.", "The cut breaks 13.4 Ba–O (2.81 to 3.21 Å), 8.9 La–O (2.52 to 2.53 Å) and 4.5 Cu–O (1.96 to 1.99 Å) bonds per nm², for the two new faces together.", "The remaining notes are on the crystal's structure and ground state.", "Without a U, the gap in r²SCAN of a compound with moments on an open d shell can be several times too narrow."], "on_the_method": {"known_error": "None applies, since it gives no value."}}, "run_times": {"this_property": ["The learned potential PET-OMat, first guess at the structure, which DFT may not use (18 atoms): 11 s on 4 vCPUs (Intel Xeon).", "The learned potential PET-OMat, screening and relaxations of candidate slabs, 4 runs (at most 96 atoms): from 85 s (1 face) to 4.3 min (12 faces) on 16 vCPUs, summing to 9.8 min.", "r²SCAN single point, 24 runs (spin-polarised): from 25 s (18 atoms, 180 k-points) to 17 min (108 atoms, 40 k-points, cell with vacuum) on 16 vCPUs (AMD EPYC), summing to 1.8 h.", "r²SCAN single point, 2 runs (spin-polarised, cell with vacuum): 11 min (108 atoms, 40 k-points) and 13 min (90 atoms, 60 k-points) on 32 vCPUs (AMD EPYC).", "r²SCAN relaxation in a fixed cell, 9 runs (spin-polarised, cell with vacuum): from 86 s (36 atoms, 12 k-points, 7 steps) to 15 min (108 atoms, 21 k-points, 7 steps) on 16 vCPUs (AMD EPYC), summing to 49 min.", "HSE06 single point with band energies (18 atoms, 32 k-points, bands at 1 k-point, spin-polarised): 70 s on 16 vCPUs (AMD EPYC).", "r²SCAN single point with band energies, 2 runs (18 atoms, bands at 1 k-point, spin-polarised): 18 s (32 k-points) and 27 s (72 k-points) on 4 vCPUs (AMD EPYC).", "r²SCAN single point with band energies, 2 runs (spin-polarised, cell with vacuum): 3.3 min (54 atoms, 24 k-points, bands at 29 k-points) and 17 min (90 atoms, 60 k-points, bands at 22 k-points) on 16 vCPUs (AMD EPYC).", "HSE06 single point, unfinished (72 atoms, 8 k-points, spin-polarised, cell with vacuum): 5.0 h on 32 vCPUs (AMD EPYC).", "HSE06 single point, unfinished (54 atoms, 12 k-points, spin-polarised, cell with vacuum): 10 h on 16 vCPUs (AMD EPYC).", "HSE06 single point (36 atoms, 9 k-points, spin-polarised, cell with vacuum): 35 min on 16 vCPUs (AMD EPYC).", "Together these used 393 vCPU-hours.", "These runs were for 6 cuts of its faces together."]}}